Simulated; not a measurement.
{"step": "CH3C(CH3)CH3* → CH3C(CH2)CH3* + H*", "face": "β-Mo₂N(001)", "about": "Part of a network of reactions for the thermal atomic layer deposition of Mo2N on itself. The slab was cut from the crystal at rev-vdW-DF2's lattice (a = 4.244, c = 7.987 Å), and is 10.3 Å thick, with its lowest 67% of atoms held and Mo and N outermost. In rev-vdW-DF2 it had the lowest surface energy of 12 endings with the film's own formula, of 8 low-index faces that aren't polar, each in its smallest cell. In rev-vdW-DF2's tests of this slab with Cl, CO and an adatom, a finer k-mesh than the energies' moved an energy of adsorption by up to 0.03 eV (1.3%), a wider cell (where the site was the same) by 0.01 eV (0.4%), and more held layers by 0.01 eV (0.6%), where the percentages are of those energies' mean size. In rev-vdW-DF2 3.5% of the bulk crystal's phonon modes are imaginary, down to 125i cm⁻¹, so it may distort, though this slab didn't. By that functional's static energies this ending would take up more N wherever the film is stable, so a lone fragment here binds to a face that would probably be partly covered. Vibrations are taken on a rigid slab, so by the reduced mass the stretch of a bond to one of its N, other than H's, can be a quarter or more too low. The film is taken to be this form of the crystal, though it may grow in another, or be amorphous.", "method": "Plane-wave PAW DFT in our DFT code. rev-vdW-DF2 made the structures and vibrations, from starts that learned potentials proposed, and r²SCAN+rVV10, optB88-vdW and RPBE are single points on those structures. optB88-vdW is close kin to rev-vdW-DF2, so their agreement shows little, and RPBE has no dispersion, so it binds large fragments too weakly. A star marks what is adsorbed. Each fragment is alone in its cell on a clean face, where a film that grows is crowded and rough. Energies are electronic, with no zero-point energy unless they say so. The slab is Mo72N36, with its lowest 72 atoms held, in a cell of 1.08 nm² by 27.5 Å, with a dipole correction. Its k-mesh is 2×2 shifted for structures and 3×3 shifted for energies, which are extrapolated from a Gaussian smearing of 0.2 eV. Each energy had a search for lower electronic states. rev-vdW-DF2's also tested for a magnet, and the other methods have spin only where it found one. Wavenumbers are with the slab held still, so by the reduced mass the stretch of a bond to one of its atoms is too low, by up to about half where that atom is much the lighter. Reactants and products are each at their lowest found, and apart, from runs that aren't among those timed here. Atoms count as bonded within 1.22 times the sum of their covalent radii plus 0.1 Å, and hollows of different stacking aren't told apart.", "search": "The learned potential PET-MAD began 18 scans and 40 guesses with the bonds half made, and refined the lowest, which it also tried at 24 other places. Another learned potential climbed from 32 copies of the lowest tops. DFT tried 3 of the lowest paths, and a lower one may exist. Moves between sites and conformers are taken to be faster than the step. One calculator jumped between all these structures, which is the likely cause of any warning on its trajectory's energy.", "known_errors": ["Against 15 barriers of small molecules on Ru, Rh, Ir and NiAl, derived from measurements (three are those of functionals that match molecular beams, one of them RPBE), the mean absolute error was 0.41 eV (46% of the mean size) in rev-vdW-DF2, 0.50 (55%) in r²SCAN+rVV10, 0.35 (39%) in optB88-vdW and 0.16 (18%) in RPBE. On average rev-vdW-DF2 put the 7 from the gas 0.56 eV (77%) too low, the 5 splittings on the surface 0.29 eV (31%) too low and the 3 recombinations 0.28 eV (22%) too high. In rev-vdW-DF2, 29 differences between them of over 0.2 eV (0.87 on average) were 58% off, and 86% had the right sign. So rev-vdW-DF2 missed our pass mark (0.2 eV and 25%, with differences under 50% off and 85% right in sign). RPBE met it. Trends between faces are barely tested. No measured case had a halogen, a precursor or a large ligand, or was on Mo or a silicide.", "A random 162 steps were searched again on PET-MAD alone, about three times as hard and from another seed. In rev-vdW-DF2 its top was over 0.1 eV lower (about 14% of a typical barrier) in 24, and that much higher in 11. Only 10 of the lower ones were converged saddles that lead to the products, and those were at most 0.5 eV lower.", "As a test of the program alone, VASP made r²SCAN+rVV10 single points on the same structures for 1099 steps of smaller fragments without spin. Its barriers differed from our DFT code's by a mean 0.004 eV (0.6% of their mean size), and by at most 0.03."], "outcome": "The top is a saddle that was converged on DFT's forces, with a negative curvature along its mode. DFT relaxations from its two sides gave the structures before and after it. Those could stop at 0.05 eV/Å, so either may be a shelf and no true minimum.", "top_above_the_reactants_eV": {"rev-vdW-DF2": 0.36, "r²SCAN+rVV10": 0.42, "optB88-vdW": 0.46, "RPBE": 0.59, "range": "0.23 eV, 50% of their mean size (0.10 eV without RPBE)"}, "reaction_energy_eV": {"rev-vdW-DF2": -0.38, "r²SCAN+rVV10": -0.35, "optB88-vdW": -0.28, "RPBE": -0.13, "range": "0.25 eV, 88% of their mean size (0.10 eV without RPBE)", "signs": "agree"}, "rates": {"about": "By transition-state theory, at kT/h over the highest in free energy of the top and the two sides, with no tunnelling, diffusion or count of equivalent paths. Where two fragments meet, a constant is per site, and is to be multiplied by both coverages. The adsorbate's atoms vibrate harmonically on a rigid slab, with imaginary modes and those under 50 cm⁻¹ raised to that, which understates the entropy of what is loosely bound.", "°C": [200, 300, 400], "forward": {"rev-vdW-DF2_zero_point_change_to_the_top_eV": -0.14, "rev-vdW-DF2_prefactor_over_the_top_at_300_°C_per_s": "8.6e+12", "log10_rate_constant_per_s": {"rev-vdW-DF2": [10.5, 11.0, 11.3], "r²SCAN+rVV10": [9.8, 10.4, 10.9], "optB88-vdW": [9.4, 10.1, 10.6], "RPBE": [8.0, 9.0, 9.6], "range": [2.5, 2.0, 1.7], "range_without_RPBE": [1.1, 0.9, 0.7]}}, "backward": {"rev-vdW-DF2_zero_point_change_to_the_top_eV": 0.03, "rev-vdW-DF2_prefactor_over_the_top_at_300_°C_per_s": "8.4e+12", "log10_rate_constant_per_s": {"rev-vdW-DF2": [4.7, 6.2, 7.2], "r²SCAN+rVV10": [4.3, 5.8, 6.9], "optB88-vdW": [4.7, 6.2, 7.2], "RPBE": [4.9, 6.3, 7.3], "range": [0.6, 0.5, 0.4], "range_without_RPBE": [0.4, 0.4, 0.3]}}}, "in_rev-vdW-DF2": {"apart": {"CH3C(CH3)CH3*": "C to 1 Mo", "CH3C(CH2)CH3*": "C to 1 Mo (×2)", "H*": "H to 4 Mo"}, "along_the_path": {"before": {"eV_against_the_top_on_the_structures_mesh": -0.17, "parting_C10–H13_Å": 1.18, "bonded": "C to 1 Mo (×2); H to 1 Mo"}, "top": {"eV_against_the_top_on_the_structures_mesh": 0.0, "parting_C10–H13_Å": 1.55, "bonded": "C to 1 Mo (×2); H to 1 Mo"}, "after": {"eV_against_the_top_on_the_structures_mesh": -0.64, "parting_C10–H13_Å": 2.71, "bonded": "C to 1 Mo (×2); H to 5 Mo"}}, "at_the_top": {"bonds_to_the_slab_Å": {"C5–Mo(s)": [2.29], "C10–Mo(s)": [2.37], "H13–Mo(s)": [1.82]}, "own_bonds_Å": {"C1–C5": 1.52, "C5–C6": 1.52, "C5–C10": 1.44}, "bader_charge_e": -0.45, "bader_charges_e": {"C1": -0.01, "C5": -0.14, "C6": -0.01, "C10": -0.14}, "work_function_eV": {"clean": 4.15, "with_it": 3.56}, "d_band_centre_of_the_bonded_atoms_when_clean_eV": -0.35, "largest_move_of_a_slab_atom_Å": 0.13, "wavenumbers_cm-1": "861i 87 89 104 211 224 248 254 346 367 374 401 513 784 873 921 938 980 1016 1041 1053 1221 1290 1317 1330 1404 1412 1422 1452 1464 1544 2749 2754 2894 2894 2973 2997 3001 3048", "structure_Å": "C1 0.00 0.00 2.39; H2 0.75 -0.64 1.86; H3 0.23 1.06 2.22; H4 0.19 -0.21 3.46; C5 -1.42 -0.37 2.00; C6 -1.79 -1.79 2.39; H7 -2.86 -2.00 2.24; H8 -1.57 -1.98 3.46; H9 -1.17 -2.54 1.85; C10 -2.43 0.65 2.15; H11 -3.41 0.34 2.53; H12 -2.12 1.63 2.53; H13 -3.06 1.28 0.87; Mo(s) -1.99 0.20 -0.14"}}, "run_times": ["a search for a fragment's poses with the learned potential PET-MAD (121 atoms): 813 s on 16 vCPUs (AMD EPYC).", "a search for a step's saddles with the learned potential PET-MAD (121 atoms): 700 s on 16 vCPUs (Intel Xeon).", "rev-vdW-DF2 search for a saddle and its ends in our DFT code, with the learned potential PET-MAD choosing the steps, 2 runs (121 atoms): 924 to 1,383 s each on 16 vCPUs (Intel Xeon).", "rev-vdW-DF2 relaxation of a slab in our DFT code (108 atoms): 56 s on 16 vCPUs (AMD EPYC).", "rev-vdW-DF2 single point on a slab in our DFT code, with a search for lower electronic states, 3 runs (108 to 121 atoms): 31 to 1,487 s each on 16 vCPUs (AMD EPYC, Intel Xeon).", "r²SCAN+rVV10 single point on a slab in our DFT code, with a search for lower electronic states, 2 runs (108 to 121 atoms): 227 to 365 s each on 16 vCPUs (AMD EPYC, Intel Xeon).", "optB88-vdW single point on a slab in our DFT code, with a search for lower electronic states, 2 runs (108 to 121 atoms): 95 to 183 s each on 16 vCPUs (Intel Xeon).", "RPBE single point on a slab in our DFT code, with a search for lower electronic states, 2 runs (108 to 121 atoms): 122 to 332 s each on 16 vCPUs (Intel Xeon).", "searches for saddles and their ends with a learned potential, and not DFT (121 atoms): 17 s on one shared H100.", "rev-vdW-DF2 force constants of an adsorbate by finite differences in our DFT code, 3 runs (121 atoms): 463 to 1,646 s each on 16 vCPUs (AMD EPYC, Intel Xeon)."]}